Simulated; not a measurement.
{"series": "Permittivity and gap: perovskite CaTiO₃, as a (hkl) film at 0% biaxial strain", "what_changes": "the film's plane", "about": "These values are gathered from the members' own records, and the series may have further members that aren't given here. A pair of members is compared in the methods that have both. The methods disagree on it if two put it in opposite orders, each by more than any stated margin, and it's otherwise too close to tell if one is within that margin. Signs are counted likewise. A percentage is null where the mean size is within the margin. Agreement between methods doesn't show that they're right.", "quantities": [{"quantity": "1000 over the static permittivity normal to the film", "methods_and_checks": ["DFT in VASP at 0 K, in small ordered cells, from structures that the learned potential PET-MAD proposed. Each functional has its own relaxations. A ferroelectric cell's permittivity is that of one frozen domain. So a dopant or strain that makes it more polar can lower it here, and yet raise it at room temperature, by bringing the Curie point nearer. No such permittivity has a check against measurements. Of the checks against measurements that bear on such cells, r²SCAN+rVV10 passed 2 and missed 3, as the members' records say. Undoped CaTiO₃'s permittivity in r²SCAN+rVV10 is about 290 to 590 along its axes, against a measured 170 at room temperature (quoted by Železný and others)."], "members": [{"note": "Its own record lists a doubt.", "r²SCAN+rVV10": 2.0, "PBEsol": 0.7, "LDA": 5.0}, {"note": "Its own record lists a doubt.", "r²SCAN+rVV10": 2.3, "PBEsol": 0.8, "LDA": 5.3}, {"note": "By formal charges, its ions' shifts give a polarisation in µC/cm² of 0 in r²SCAN+rVV10, 7.5 in PBEsol and 0 in the LDA. Its own record lists a doubt.", "r²SCAN+rVV10": 1.5, "PBEsol": 3.6, "LDA": 5.0}]}, {"quantity": "1000 over the mean static permittivity", "methods_and_checks": ["DFT in VASP at 0 K, in small ordered cells, from structures that the learned potential PET-MAD proposed. Each functional has its own relaxations. A ferroelectric cell's permittivity is that of one frozen domain. So a dopant or strain that makes it more polar can lower it here, and yet raise it at room temperature, by bringing the Curie point nearer. No such permittivity has a check against measurements. Of the checks against measurements that bear on such cells, r²SCAN+rVV10 passed 2 and missed 3, as the members' records say. Undoped CaTiO₃'s permittivity in r²SCAN+rVV10 is about 290 to 590 along its axes, against a measured 170 at room temperature (quoted by Železný and others)."], "members": [{"note": "Its own record lists a doubt.", "r²SCAN+rVV10": 2.3, "PBEsol": 0.9, "LDA": 5.2}, {"note": "Its own record lists a doubt.", "r²SCAN+rVV10": 2.2, "PBEsol": 0.8, "LDA": 5.4}, {"note": "By formal charges, its ions' shifts give a polarisation in µC/cm² of 0 in r²SCAN+rVV10, 7.5 in PBEsol and 0 in the LDA. Its own record lists a doubt.", "r²SCAN+rVV10": 0.4, "PBEsol": 3.5, "LDA": 4.1}]}, {"quantity": "the permittivity between fields of ±1 MV/cm normal to the film", "methods_and_checks": ["DFT in VASP at 0 K, in small ordered cells, from structures that the learned potential PET-MAD proposed. Each functional has its own relaxations. Of the checks against measurements that bear on such cells, r²SCAN+rVV10 passed none and missed 1, as the members' records say."], "members": [{"note": "Its own record lists a doubt.", "r²SCAN+rVV10": 189.0, "PBEsol": 206.0, "LDA": 145.0}, {"note": "Its own record lists a doubt.", "r²SCAN+rVV10": 199.0, "PBEsol": 223.0, "LDA": 149.0}, {"note": "Its own record lists a doubt.", "r²SCAN+rVV10": 220.0, "PBEsol": 245.0, "LDA": 159.0}]}, {"quantity": "the gap, in eV", "methods_and_checks": ["DFT in VASP at 0 K, in small ordered cells, from structures that the learned potential PET-MAD proposed. Each functional has its own relaxations, but for the hybrids and any G₀W₀, which are on the r²SCAN+rVV10 structures. Of the checks against measurements that bear on such cells, HSE06 passed 1 and missed none, as the members' records say."], "members": [{"note": "Its own record lists a doubt.", "r²SCAN+rVV10": 2.84, "PBEsol": 2.42, "LDA": 2.42, "HSE06": 3.97, "dielectric-dependent hybrid": 3.87}, {"note": "Its own record lists a doubt.", "r²SCAN+rVV10": 2.8, "PBEsol": 2.39, "LDA": 2.38, "HSE06": 3.93, "dielectric-dependent hybrid": 3.83}, {"note": "Its own record lists a doubt.", "r²SCAN+rVV10": 2.8, "PBEsol": 2.46, "LDA": 2.38, "HSE06": 3.93, "dielectric-dependent hybrid": 3.83}]}]}